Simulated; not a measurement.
{"formula": "BaCa2Ga4", "space_group": "Immm", "property": "electric field gradients and quadrupole couplings", "method": {"name": "r²SCAN", "program": "dft", "known_error": "In our tests on 74 crystals, 83 quadrupole couplings of various elements lay typically 10% from the measured ones, and within 25% four times in five, though small ones can be far off."}, "notes": ["The gradients are for atoms at rest. Vzz is the tensor's principal value of largest size. A coupling is the size of eQVzz/h, for the isotope's tabulated quadrupole moment Q (Stone, IAEA, INDC(NDS)-0833, 2021). A site's number counts its element's sites in the structure's order."], "caution": "Some of these results are doubtful; see the notes after them.", "values": {"sites": {"Ba": {"Vzz_1e21_V_per_m2": -3.52, "asymmetry": 0.7, "isotope": "137Ba", "quadrupole_coupling_size_MHz": 20.1, "highest_NQR_line_MHz": 10.8}, "Ca": {"Vzz_1e21_V_per_m2": 0.79, "asymmetry": 0.96, "isotope": "43Ca", "quadrupole_coupling_size_MHz": 0.775, "highest_NQR_line_MHz": 0.149}, "Ga1": {"Vzz_1e21_V_per_m2": -5.22, "asymmetry": 0.46, "Vzz_axis": "along a", "isotope": "69Ga", "quadrupole_coupling_size_MHz": 21.6, "highest_NQR_line_MHz": 11.2}, "Ga2": {"Vzz_1e21_V_per_m2": 4.43, "asymmetry": 0.62, "Vzz_axis": "along b", "isotope": "69Ga", "quadrupole_coupling_size_MHz": 18.3, "highest_NQR_line_MHz": 9.71}}}, "structure": {"cell": {"a": 4.34, "b": 4.779, "c": 18.69}, "sites": [["Ba", "2a", 0, 0, 0], ["Ca", "4j", 0.5, 0, 0.1869], ["Ga", "4i", 0, 0, 0.4278], ["Ga", "4j", 0.5, 0, 0.3587]], "relaxed_in": "r²SCAN", "starting_structure": "a calculated one from the Alexandria database"}, "ground_state": {"method": "r²SCAN", "program": "dft", "energy_above_hull_meV_per_atom": 35, "magnetic_order": "none"}, "notes_on_the_results": {"notes": ["By Löwdin's projections, Ga1's p orbital along the axis of Vzz holds 0.76 electrons, and the two across it 0.76 each on average; Ga2's p orbital along the axis of Vzz holds 0.84 electrons, and the two across it 0.86 each on average. These counts move charge from anions to cations, so they compare only between sites with like neighbours, and to about 0.03 electron. In our tests an imbalance of under 0.2 electron followed the gradient poorly.", "At Ba and Ca, a coarser mesh of k-points may change the gradient by up to a quarter, or by 0.04 × 10²¹ V/m² where it is small.", "Where the asymmetry is near 1, Vzz's sign and axis say little."]}, "run_times": {"this_property": ["r²SCAN single point with electric field gradients, 2 runs (7 atoms): 12 s (1,125 k-points) and 22 s (2,160 k-points) on 16 vCPUs (AMD EPYC).", "r²SCAN single point (7 atoms, 512 k-points): 31 s on 4 vCPUs (AMD EPYC).", "Together these used 11 vCPU-minutes."]}}